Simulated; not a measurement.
{"formula": "RuAl2", "space_group": "Fddd", "property": "point defect", "of": {"defect": "Ga on Al's site"}, "method": {"name": "HSE06 supercell at one k-point, with the atoms held where r²SCAN left them after a search in PBEsol, and corrected for its size", "program": "VASP 6.6.1, with our DFT code for the band gap and the permittivities, and pydefect 0.10.1 for the correction", "known_error": "This sort of defect wasn't checked systematically, but donors' levels deeper than 0.1 eV were 0.3 eV from measured ones on average, and anion vacancies' 0.5 eV."}, "notes": ["Charges from +2 to −2 were calculated, in a supercell of 72 atoms whose images lie 9.9 Å apart. There, at one mean-value k-point, away from Γ, VASP relaxed 15 defect structures with PBEsol, and then, with r²SCAN, the best at each charge that the defect held. A relaxation stops, often at its first step in the second functional, once it is predicted to gain under 4 meV more in the first or 8 meV in the second, and that gain is counted. One that runs out of steps may have up to 50 meV left. The size correction (after Kumagai and Oba) uses a static permittivity of 31 to 59 by axis.", "VASP then ran HSE06 on one of the defect's structures and on the perfect cell, with the atoms held. Those are the states that were stable in r²SCAN or might become so, and the hybrid hasn't tested any other charge. The valence-band top is the perfect cell's highest level, moved by r²SCAN's step from its k-point to the true top, and the gap of 0.6 eV is HSE06's by our DFT code.", "An electron that might trap itself beside it wasn't sought. Only the nearest neighbours are listed, so longer bonds may be left out.", "The remaining notes are on the crystal's structure and ground state.", "In an intermetallic compound, boride, carbide or silicide of a transition metal, the gap in r²SCAN can be too wide as well as too narrow."], "values": {"host_band_gap_eV": 0.59, "stable_charges": [0], "transition_levels": []}, "structure": {"origin_choice": 2, "cell": {"a": 4.707, "b": 7.979, "c": 8.783}, "sites": [["Ru", "8a", 0.125, 0.125, 0.125], ["Al", "16f", 0.125, 0.454, 0.125]], "relaxed_in": "r²SCAN", "starting_structure": "a calculated one from the Materials Project"}, "ground_state": {"method": "r²SCAN", "program": "our DFT code", "energy_above_hull_meV_per_atom": 0, "magnetic_order": "none"}, "notes_on_the_results": {"notes": ["The defect is neutral at every Fermi level, with no level found in the gap. No positive state was found to be stable in the gap. No negative state was found to be stable in the gap.", "Counting from the valence-band top, the study from r²SCAN's energies, in the same gap, has no level in the gap.", "At a charge of 0, it has 5 Ru at 2.57 to 2.73 Å and 5 Al at 2.58 to 2.71 Å, where Al had 5 Ru at 2.57 to 2.72 Å and 5 Al at 2.60 to 2.73 Å."]}, "run_times": {"this_property": ["Our DFT code, r²SCAN single point (6 atoms, 5×5×5 k-mesh): 5 s on 4 vCPUs (AMD EPYC).", "Our DFT code, HSE06 single point with band energies (6 atoms, 180 k-points, bands at 7 k-points): 73 s on 16 vCPUs (AMD EPYC).", "Our DFT code, r²SCAN single point with band energies (6 atoms, 256 k-points, bands at 4 k-points): 7 s on 4 vCPUs (AMD EPYC).", "Our DFT code, r²SCAN DFPT Γ-point phonons, permittivity and Born charges with their ground state (6 atoms, 256 k-points, further k-points of its own for the field's response): 17 s on 16 vCPUs (AMD EPYC).", "pydefect, finite-size charge corrections, 12 runs: 2 to 3 s each on 4 vCPUs (AMD EPYC), summing to 31 s.", "Its runs, timed or not, include those on the perfect crystal, and the semilocal search for the defect's structures."]}}